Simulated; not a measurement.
{"material": "amorphous Co₆₄B₂₇P₉", "nominal_atomic_percent": {"B": 27.0, "Co": 64.0, "P": 9.0}, "how_its_cells_were_made": "The learned potential PET-OMat-S 1.0 cooled 4 melts of about 100 atoms (starting temperature 2300 to 2400 K) at 63 to 67 K/ps, with its pressure corrected to DFT's, to 45% of their starting temperature, and then to 300 K in a few ps. VASP, in r²SCAN at one k-point, with collinear spin from a ferromagnetic start, then relaxed each glass's atoms and volume at 0 K. So fast a quench leaves more disorder than a real glass has, and the composition may really crystallise or unmix.", "cell": "Number 1 of 4. One cell's values scatter about the glass's.", "atoms_in_the_cell": {"B": 27, "Co": 64, "P": 9}, "structure": {"method": "A learned potential's quench, relaxed in r²SCAN by VASP.", "cubic_cell_side_angstrom": 9.757, "positions_angstrom": {"B": [[4.88, 5.65, 1.27], [1.0, 5.51, 2.96], [7.48, 6.87, 7.53], [2.08, 6.34, 6.11], [0.37, 2.93, 4.76], [3.6, 3.91, 5.44], [4.49, 1.08, 4.23], [4.49, 9.57, 1.37], [6.94, 9.12, 5.49], [6.2, 9.32, 2.25], [4.18, 3.83, 7.21], [6.4, 6.1, 2.26], [7.81, 1.57, 9.17], [7.82, 4.56, 5.71], [6.79, 2.56, 3.01], [8.29, 6.46, 4.59], [9.25, 9.21, 1.87], [2.14, 2.65, 4.84], [2.2, 1.11, 9.35], [6.91, 3.67, 8.66], [0.34, 3.25, 7.73], [0.51, 9.33, 4.77], [3.9, 2.79, 1.66], [9.35, 3.86, 6.21], [4.75, 4.57, 4.21], [2.33, 4.53, 9.69], [1.47, 6.81, 7.81]], "Co": [[5.65, 5.13, 7.88], [5.45, 4.01, 2.28], [2.55, 0.39, 4.83], [1.37, 8.85, 8.88], [5.3, 7.59, 1.31], [5.75, 3.79, 5.76], [5.67, 7.83, 7.53], [4.12, 1.49, 0.03], [6.81, 5.15, 0.46], [3.09, 5.35, 7.97], [8.17, 2.53, 7.31], [4.2, 5.77, 5.91], [8.76, 3.44, 9.55], [3.72, 2.1, 6.14], [6.69, 7.61, 3.75], [1.33, 8.94, 3.04], [0.25, 1.26, 3.62], [8.1, 3.78, 2.16], [2.72, 0.42, 7.48], [2.87, 0.97, 2.44], [7.09, 0.2, 7.54], [0.86, 0.61, 1.13], [1.05, 8.35, 6.42], [0.33, 7.57, 1.07], [0.55, 7.05, 4.29], [2.88, 7.72, 4.78], [0.4, 1.53, 8.67], [3.12, 4.76, 1.88], [8.64, 8.85, 3.66], [8.4, 7.94, 5.98], [7.94, 1.07, 1.93], [3.21, 7.74, 7.25], [2.39, 6.64, 0.05], [2.54, 5.24, 4.24], [2.13, 2.72, 0.79], [0.06, 6.0, 6.35], [5.6, 2.41, 7.9], [5.03, 9.73, 5.86], [8.55, 6.17, 2.48], [4.62, 6.29, 3.32], [2.47, 2.95, 8.19], [6.67, 0.61, 4.0], [9.44, 4.75, 4.3], [0.76, 5.05, 8.52], [8.12, 5.02, 7.77], [1.63, 4.14, 6.24], [7.59, 8.11, 1.44], [6.66, 6.18, 5.94], [8.66, 0.58, 5.59], [3.91, 8.73, 9.39], [6.49, 2.64, 0.6], [3.79, 2.87, 3.73], [7.98, 2.79, 4.64], [6.21, 0.21, 0.2], [2.4, 6.93, 2.49], [0.71, 4.79, 1.2], [9.27, 7.29, 8.37], [0.96, 1.68, 6.27], [4.42, 3.97, 9.68], [6.91, 4.96, 3.91], [4.5, 8.97, 3.39], [1.41, 3.42, 3.11], [8.71, 9.55, 9.57], [5.26, 1.44, 2.31]], "P": [[9.42, 9.62, 7.52], [7.21, 8.15, 9.04], [2.42, 8.75, 1.16], [8.9, 5.78, 0.17], [5.07, 7.64, 5.24], [6.57, 1.71, 5.93], [4.57, 6.64, 9.06], [0.08, 2.57, 1.58], [4.88, 0.27, 8.0]]}}, "density": {"method": "The volume that VASP's r²SCAN gave after the learned potential's quench.", "known_error": "Against 31 measured amorphous metals it was 3% high on average, and its root-mean-square error in a change was 9%.", "g_per_cm3": 7.76}}